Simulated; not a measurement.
{"formula": "C11H12O5", "space_group": "P1", "property": "electric field gradients and quadrupole couplings", "method": {"name": "r²SCAN+rVV10", "program": "dft", "known_error": "In our tests on 74 crystals, 83 quadrupole couplings of various elements lay typically 10% from the measured ones, and within 25% four times in five, though small ones can be far off."}, "notes": ["The gradients are for atoms at rest. Vzz is the tensor's principal value of largest size. A coupling is the size of eQVzz/h, for the isotope's tabulated quadrupole moment Q (Stone, IAEA, INDC(NDS)-0833, 2021). A site's number counts its element's sites in the structure's order.", "Our tests had no ²H. Where water or a CH₃, NH₃ or NH₄ group turns, a measured coupling is an average, and can be far smaller.", "The remaining notes are on the crystal's structure and ground state.", "In a crystal of molecules, the gap in r²SCAN+rVV10 was typically 35 to 45% narrower than by G₀W₀ in our tests."], "caution": "Some of these results are doubtful; see the notes after them.", "structure": {"cell": {"a": 5.085, "b": 7.255, "c": 7.342, "alpha": 78.28, "beta": 70.9, "gamma": 68.31}, "sites": [["C", "1a", 0, 0, 0], ["C", "1a", 0.0664, 0.3402, 0.3728], ["C", "1a", 0.1317, 0.491, 0.4515], ["C", "1a", 0.2379, 0.067, 0.8514], ["C", "1a", 0.3446, 0.5865, 0.3088], ["C", "1a", 0.4171, 0.725, 0.3728], ["C", "1a", 0.4727, 0.5466, 0.115], ["C", "1a", 0.6096, 0.8208, 0.2495], ["C", "1a", 0.6675, 0.6401, 0.9897], ["C", "1a", 0.737, 0.778, 0.0568], ["C", "1a", 0.8421, 0.2589, 0.5173], ["H", "1a", 0.0824, 0.9307, 0.1267], ["H", "1a", 0.2145, 0.4214, 0.5778], ["H", "1a", 0.263, 0.2133, 0.3228], ["H", "1a", 0.3213, 0.7604, 0.5223], ["H", "1a", 0.4677, 0.2374, 0.8182], ["H", "1a", 0.418, 0.4433, 0.0578], ["H", "1a", 0.627, 0.0792, 0.5537], ["H", "1a", 0.6613, 0.9259, 0.3053], ["H", "1a", 0.7639, 0.6073, 0.84], ["H", "1a", 0.8097, 0.1327, 0.0448], ["H", "1a", 0.9243, 0.6081, 0.5072], ["H", "1a", 0.9824, 0.4048, 0.2463], ["O", "1a", 0.2995, 0.1965, 0.9175], ["O", "1a", 0.3603, 0.0077, 0.69], ["O", "1a", 0.7176, 0.3131, 0.6817], ["O", "1a", 0.7861, 0.1252, 0.4526], ["O", "1a", 0.927, 0.8666, 0.9255]], "relaxed_in": "r²SCAN+rVV10", "starting_structure": "a measured one from the Crystallography Open Database"}, "values": {"sites": {"C1": {"Vzz_1e21_V_per_m2": 3.76, "asymmetry": 0.27}, "C2": {"Vzz_1e21_V_per_m2": 0.94, "asymmetry": 0.27}, "C3": {"Vzz_1e21_V_per_m2": -0.66, "asymmetry": 0.96}, "C4": {"Vzz_1e21_V_per_m2": 4.07, "asymmetry": 0.75}, "C5": {"Vzz_1e21_V_per_m2": 2.42, "asymmetry": 0.41}, "C6": {"Vzz_1e21_V_per_m2": 3.0, "asymmetry": 0.06}, "C7": {"Vzz_1e21_V_per_m2": 2.75, "asymmetry": 0.08}, "C8": {"Vzz_1e21_V_per_m2": 2.07, "asymmetry": 0.3}, "C9": {"Vzz_1e21_V_per_m2": 2.26, "asymmetry": 0.23}, "C10": {"Vzz_1e21_V_per_m2": -3.62, "asymmetry": 0.29}, "C11": {"Vzz_1e21_V_per_m2": 4.27, "asymmetry": 0.84}, "H1": {"Vzz_1e21_V_per_m2": 2.55, "asymmetry": 0.08, "isotope": "2H", "quadrupole_coupling_size_MHz": 0.176, "highest_NQR_line_MHz": 0.136}, "H2": {"Vzz_1e21_V_per_m2": 2.75, "asymmetry": 0.03, "isotope": "2H", "quadrupole_coupling_size_MHz": 0.19, "highest_NQR_line_MHz": 0.144}, "H3": {"Vzz_1e21_V_per_m2": 2.73, "asymmetry": 0.04, "isotope": "2H", "quadrupole_coupling_size_MHz": 0.188, "highest_NQR_line_MHz": 0.143}, "H4": {"Vzz_1e21_V_per_m2": 2.77, "asymmetry": 0.06, "isotope": "2H", "quadrupole_coupling_size_MHz": 0.191, "highest_NQR_line_MHz": 0.146}, "H5": {"Vzz_1e21_V_per_m2": 2.05, "asymmetry": 0.19, "isotope": "2H", "quadrupole_coupling_size_MHz": 0.141, "highest_NQR_line_MHz": 0.113}, "H6": {"Vzz_1e21_V_per_m2": 2.89, "asymmetry": 0.06, "isotope": "2H", "quadrupole_coupling_size_MHz": 0.2, "highest_NQR_line_MHz": 0.153}, "H7": {"Vzz_1e21_V_per_m2": 2.31, "asymmetry": 0.18, "isotope": "2H", "quadrupole_coupling_size_MHz": 0.16, "highest_NQR_line_MHz": 0.127}, "H8": {"Vzz_1e21_V_per_m2": 2.93, "asymmetry": 0.08, "isotope": "2H", "quadrupole_coupling_size_MHz": 0.203, "highest_NQR_line_MHz": 0.156}, "H9": {"Vzz_1e21_V_per_m2": 2.9, "asymmetry": 0.06, "isotope": "2H", "quadrupole_coupling_size_MHz": 0.2, "highest_NQR_line_MHz": 0.153}, "H10": {"Vzz_1e21_V_per_m2": 2.61, "asymmetry": 0.08, "isotope": "2H", "quadrupole_coupling_size_MHz": 0.18, "highest_NQR_line_MHz": 0.139}, "H11": {"Vzz_1e21_V_per_m2": 2.72, "asymmetry": 0.03, "isotope": "2H", "quadrupole_coupling_size_MHz": 0.188, "highest_NQR_line_MHz": 0.142}, "H12": {"Vzz_1e21_V_per_m2": 2.66, "asymmetry": 0.05, "isotope": "2H", "quadrupole_coupling_size_MHz": 0.184, "highest_NQR_line_MHz": 0.14}, "O1": {"Vzz_1e21_V_per_m2": 12.4, "asymmetry": 0.16, "Vzz_axis": "at 46° to the line to its nearest atom, an H", "isotope": "17O", "quadrupole_coupling_size_MHz": 7.67, "highest_NQR_line_MHz": 2.29}, "O2": {"Vzz_1e21_V_per_m2": -12.9, "asymmetry": 0.33, "Vzz_axis": "at 86° to its shortest bond (to C)", "isotope": "17O", "quadrupole_coupling_size_MHz": 8.0, "highest_NQR_line_MHz": 2.35}, "O3": {"Vzz_1e21_V_per_m2": -12.8, "asymmetry": 0.37, "Vzz_axis": "at 86° to its shortest bond (to C)", "isotope": "17O", "quadrupole_coupling_size_MHz": 7.95, "highest_NQR_line_MHz": 2.32}, "O4": {"Vzz_1e21_V_per_m2": 12.5, "asymmetry": 0.19, "Vzz_axis": "at 45° to the line to its nearest atom, an H", "isotope": "17O", "quadrupole_coupling_size_MHz": 7.73, "highest_NQR_line_MHz": 2.3}, "O5": {"Vzz_1e21_V_per_m2": 17.6, "asymmetry": 0.78, "Vzz_axis": "at 33° to its shortest bond (to C)", "isotope": "17O", "quadrupole_coupling_size_MHz": 10.9, "highest_NQR_line_MHz": 2.99}}}, "ground_state": {"method": "r²SCAN+rVV10", "program": "dft", "energy_above_hull_meV_per_atom": 171, "magnetic_order": "none"}, "notes_on_the_results": {"notes": ["By Löwdin's projections, O2's p orbital along the axis of Vzz holds 1.79 electrons, and the two across it 1.49 each on average; O3's p orbital along the axis of Vzz holds 1.80 electrons, and the two across it 1.50 each on average; O5's p orbital along the axis of Vzz holds 1.25 electrons, and the two across it 1.73 each on average. These counts move charge from anions to cations, so they compare only between sites with like neighbours, and to about 0.03 electron. In our tests such counts followed large changes of a gradient, but not always those of about 10%.", "Where the asymmetry is near 1, Vzz's sign and axis say little.", "The remaining notes are on the crystal's structure and ground state.", "Its volume ends 9% smaller than in the measured structure from which it began. The calculation leaves out thermal and zero-point expansion."]}, "run_times": {"this_property": ["r²SCAN+rVV10 single point with electric field gradients (28 atoms, 200 k-points): 19 s on 16 vCPUs (AMD EPYC).", "r²SCAN+rVV10 single point (28 atoms, 200 k-points): 25 s on 16 vCPUs (AMD EPYC).", "Together these used 12 vCPU-minutes."]}}